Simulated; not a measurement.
{"material": "A free film of polar orthorhombic (Pca2₁) ZrO2 with (001) faces, 6 layers of cations thick, in a 1×2 cell, at its crystal's own lattice, with 2 × (OH⁻ added on the polarisation's positive face and H⁺ added on its negative one) in the cell, doped with 1 × (1 Al for Zr and 1 F for O) in the cell", "series": ["A free film of polar orthorhombic (Pca2₁) ZrO2 with (001) faces, 6 layers of cations thick, in a 1×2 cell, at its crystal's own lattice, with 2 × (OH⁻ added on the polarisation's positive face and H⁺ added on its negative one) in the cell, doped with 1 × (a dopant's neutral group) in the cell. What changes is the dopant.", "A free film of a compound in the phase polar orthorhombic (Pca2₁) with (001) faces, 6 layers of cations thick, in a 1×2 cell, at its crystal's own lattice, with 2 × (OH⁻ added on the polarisation's positive face and H⁺ added on its negative one) in the cell, doped with 1 × (1 Al for the host's cation and 1 F for O) in the cell. What changes is the compound.", "A free film of ZrO2, 6 layers of cations thick, with 4 in each, at its crystal's own lattice, doped with 1 × (1 Al for Zr and 1 F for O) in the cell. What changes is the phase and its face."], "method": "Plane-wave PAW DFT in VASP 6.6.1, with static nuclei and a 600 eV cutoff, on a neutral periodic film of Zr23AlO49H4F with 14 Å of vacuum and a dipole correction. It was cut from the crystal's r²SCAN+rVV10 structure (indexed on a cell of 5.273, 5.062 and 5.085 Å at 90.0°, 90.0° and 90.0°), with a face of 5.062 × 10.546 Å at 90.0°. Energies are on a 2×1 k-mesh that is shifted off Γ. Levels are on a 2×1 one with Γ, which can miss a band's edge, and so are HSE06's energies, as differences from r²SCAN+rVV10's. One-shot HSE06 is HSE06's energy and levels on r²SCAN+rVV10's orbitals, without self-consistency. There is no vibrational energy, substrate or electrode. The cell has 24 cation sites, 4 in each layer, so the dopants aren't dilute. At each depth the learned potential PET-MAD, with an electrostatic term of ours, searched their sites and surroundings, from the undoped film's r²SCAN+rVV10 structure. The dopants stay in the named layers of cations, or for an anion beside them, and anything that only balances their charge may lie about a layer further. The middle is only 2 layers under a face's, so it isn't the bulk. It is both central layers, which dopants may share, so the sign of the vacuum's step there can depend on which the search took. The faces' water and hydroxyls start as in the undoped film. Their protons may move, and their O may be replaced or taken, but they weren't otherwise searched again. A vacancy is the undoped film's site that ends empty, so one at an adsorbed water's or hydroxyl's place means that this has filled the vacancy in the lattice. r²SCAN+rVV10 relaxed the lowest few, with every atom free and steps from PET-MAD, and the other functionals' values are single points on the lowest that keeps the phase, or failing that the lowest. For the solution energy the undoped film takes up 1 cation of corundum and 1 HF and gives off 1 cation of monoclinic ZrO2 and 0.5 H2O, with molecules as free ones at 0 K. By our own mark, a doped film keeps its phase if the bonds of the half of its cations that lie furthest from the dopants are, as vectors, within 0.16 Å of the undoped film's on average.", "known_errors": ["r²SCAN+rVV10's segregation energies, against 4 estimated from annealed surfaces (Y in ZrO2 and Al2O3, Ca in MgO and Mg in Al2O3): 143% off on average (our mark is 50%), and 3 are too large in size; 4 of 4 have the right sign. This missed our marks. Their trends across dopants, and the solution energies, are unchecked.", "The crystals' ionisation energies in HSE06, one-shot or self-consistent, against 9 from photoemission on oxides and GaN: 7% off on average (our mark is 10%), and 3 are too large in size; the changes between them are 71% off (mark 50%), and 24 of 27 go the right way. This missed our marks.", "A search with twice the effort, from another seed, found a lower form, by over 0.05 eV a cell, in 3 of 35 of the dopants' depths that keep their phase. The largest gain was 1.05 eV a cell, or 70% of their mean solution energy.", "With hydrogen on the faces, the levels depend on which of several nearly tied arrangements is lowest. In 33 of our first 94 watered films with several forms, those within 0.1 eV of each other differed by over 0.5 eV in the vacuum's step, and by up to 1.9 eV, or 30% of an ionisation energy.", "In PBEsol, Quantum ESPRESSO's energies for each area differ from VASP's by 1.1% on average, in 82 of our bare films.", "On average over the 319 of our bare ZrO2 films that had both, one-shot HSE06 differs from self-consistent HSE06 by 0.2% in the energy for each area, +0.05 eV (+0.6%) in the ionisation energy and +0.12 eV (+2.4%) in the gap.", "A dopant's own empty level may be further off. One-shot gaps are wider than self-consistent ones by 10% in TiO2, 32% in CeO2, and within 5% of them in our other compounds that had both.", "A doped film often has several nearly tied forms, and which is lowest can change the vacuum's step by 1 eV, or as much as its whole size."], "doubts": ["Some of these results are doubtful; see the notes after them."], "thickness_at_the_crystal's_density_nm": 1.53, "the_polarisation's_positive_face": "bottom", "segregation_energy_eV_per_Al": {"about": "The film's energy with the dopants there, over that with them in its middle.", "in the top layer": {"r²SCAN+rVV10": -1.194, "r²SCAN": -1.071, "PBEsol": -1.059, "LDA": -1.14, "one-shot HSE06": -1.139, "methods_agree_on_the_sign": "yes"}, "in the bottom layer": {"r²SCAN+rVV10": -1.051, "r²SCAN": -0.919, "PBEsol": -0.799, "LDA": -0.925, "one-shot HSE06": -0.87, "methods_agree_on_the_sign": "yes"}}, "about_the_edges": "Against the vacuum beside each face. The film's own edges are its last filled and first empty levels, wherever in the film they lie.", "the_undoped_film's_own_edges_eV": {"r²SCAN+rVV10": {"top": {"ionisation_energy": 5.89, "electron_affinity": 1.75}, "bottom": {"ionisation_energy": 6.8, "electron_affinity": 2.66}, "gap": 4.14}, "one-shot HSE06": {"top": {"ionisation_energy": 6.64, "electron_affinity": 1.3}, "bottom": {"ionisation_energy": 7.55, "electron_affinity": 2.22}, "gap": 5.34}}, "about_the_sites": "Coordinations are Hoppe's effective ones, with their weighted bond lengths, and charges are Bader's.", "with_the_dopants": {"in the top layer": {"search": "PET-MAD relaxed 1081 starts, of which 0 left the phase, and r²SCAN+rVV10 relaxed 5. Of PET-MAD's starts, 2 came from the forms that like dopants or hosts take. The others ended +0.00, +0.14, +0.14 and +0.14 eV from this one.", "r²SCAN+rVV10_change_in_the_bonds_far_from_them_A": 0.01, "that_change_in_each_layer_from_the_top_A": [0.37, 0.16, 0.05, 0.02, 0.01, 0.0], "solution_energy_eV_per_Al": {"r²SCAN+rVV10": -1.404, "r²SCAN": -1.386, "PBEsol": -1.307, "LDA": -1.372, "one-shot HSE06": -1.349, "methods_agree_on_the_sign": "yes"}, "change_from_the_undoped_film_in_the_top's_vacuum_over_the_bottom's_eV": {"r²SCAN+rVV10": 1.02, "r²SCAN": 1.03, "PBEsol": 0.97, "LDA": 0.98}, "the_film's_own_edges_eV": {"r²SCAN+rVV10": {"top": {"ionisation_energy": 6.6, "electron_affinity": 2.77}, "bottom": {"ionisation_energy": 6.49, "electron_affinity": 2.66}, "gap": 3.83}, "one-shot HSE06": {"top": {"ionisation_energy": 7.38, "electron_affinity": 2.33}, "bottom": {"ionisation_energy": 7.27, "electron_affinity": 2.22}, "gap": 5.05}}, "r²SCAN+rVV10_sites": [{"what": "Al", "depth_under_the_top_layer_A": 0.3, "coordination": 4.7, "bond_A": 1.871, "bader_charge_e": 2.5}, {"what": "F", "depth_under_the_top_layer_A": -1.88, "distances_to_those_before_A": [3.73], "as": "1 F on 1 cation at 1.95 Å, -0.73 e"}]}, "in the middle": {"search": "PET-MAD relaxed 629 starts, of which 20 left the phase, and r²SCAN+rVV10 relaxed 4. Of PET-MAD's starts, 3 came from the forms that like dopants or hosts take. The others ended +0.20, +0.35 and +0.50 eV from this one.", "r²SCAN+rVV10_change_in_the_bonds_far_from_them_A": 0.14, "that_change_in_each_layer_from_the_top_A": [0.61, 0.54, 0.34, 0.06, 0.02, 0.02], "solution_energy_eV_per_Al": {"r²SCAN+rVV10": -0.21, "r²SCAN": -0.315, "PBEsol": -0.248, "LDA": -0.232, "one-shot HSE06": -0.21, "methods_agree_on_the_sign": "yes"}, "change_from_the_undoped_film_in_the_top's_vacuum_over_the_bottom's_eV": {"r²SCAN+rVV10": 1.47, "r²SCAN": 1.47, "PBEsol": 1.4, "LDA": 1.43}, "the_film's_own_edges_eV": {"r²SCAN+rVV10": {"top": {"ionisation_energy": 7.27, "electron_affinity": 3.24}, "bottom": {"ionisation_energy": 6.71, "electron_affinity": 2.68}, "gap": 4.03}, "one-shot HSE06": {"top": {"ionisation_energy": 8.04, "electron_affinity": 2.8}, "bottom": {"ionisation_energy": 7.48, "electron_affinity": 2.24}, "gap": 5.24}}, "r²SCAN+rVV10_sites": [{"what": "Al", "depth_under_the_top_layer_A": 5.58, "coordination": 4.7, "bond_A": 1.884, "bader_charge_e": 2.5}, {"what": "F", "depth_under_the_top_layer_A": 3.78, "distances_to_those_before_A": [3.96], "as": "1 F on 2 cations at 2.11 Å, -0.79 e"}]}, "in the bottom layer": {"search": "PET-MAD relaxed 946 starts, of which 0 left the phase, and r²SCAN+rVV10 relaxed 3. Of PET-MAD's starts, 1 came from the forms that like dopants or hosts take. The others ended +0.04 and +0.04 eV from this one.", "r²SCAN+rVV10_change_in_the_bonds_far_from_them_A": 0.01, "that_change_in_each_layer_from_the_top_A": [0.0, 0.0, 0.01, 0.02, 0.07, 0.17], "solution_energy_eV_per_Al": {"r²SCAN+rVV10": -1.261, "r²SCAN": -1.234, "PBEsol": -1.047, "LDA": -1.157, "one-shot HSE06": -1.081, "methods_agree_on_the_sign": "yes"}, "change_from_the_undoped_film_in_the_top's_vacuum_over_the_bottom's_eV": {"r²SCAN+rVV10": 0.09, "r²SCAN": 0.09, "PBEsol": 0.08, "LDA": 0.08}, "the_film's_own_edges_eV": {"r²SCAN+rVV10": {"top": {"ionisation_energy": 5.92, "electron_affinity": 1.69}, "bottom": {"ionisation_energy": 6.74, "electron_affinity": 2.52}, "gap": 4.23}, "one-shot HSE06": {"top": {"ionisation_energy": 6.68, "electron_affinity": 1.29}, "bottom": {"ionisation_energy": 7.5, "electron_affinity": 2.12}, "gap": 5.38}}, "r²SCAN+rVV10_sites": [{"what": "Al", "depth_under_the_top_layer_A": 12.17, "coordination": 4.9, "bond_A": 1.847, "bader_charge_e": 2.5}, {"what": "F", "depth_under_the_top_layer_A": 13.0, "distances_to_those_before_A": [1.85], "as": "1 F on 2 cations at 2.02 Å, -0.85 e"}]}}, "r²SCAN+rVV10_structure_with_the_dopants_in_the_top_layer": {"cell_A": [[5.062, 0.0, 0.0], [0.0, 10.546, 0.0], [0.0, 0.0, 30.5]], "fractional_positions": {"H": "0.4855 0.1218 0.7709; 0.4669 0.7419 0.7587; 0.6883 0.4531 0.2428; 0.3077 0.1821 0.2291", "F": "0.7981 0.9376 0.7569", "O": "0.4559 0.1214 0.7397; 0.5138 0.3981 0.7376; 0.4242 0.6928 0.7331; 0.9496 0.1723 0.6817; 0.0560 0.4239 0.6797; 0.0826 0.9129 0.6772; 0.9463 0.6753 0.6764; 0.5415 0.8600 0.6620; 0.4740 0.1169 0.6586; 0.4523 0.6147 0.6569; 0.5460 0.3676 0.6559; 0.9369 0.0595 0.5966; 0.0842 0.3095 0.5954; 0.0855 0.8098 0.5945; 0.9283 0.5610 0.5943; 0.5512 0.8801 0.5766; 0.4733 0.1295 0.5757; 0.5474 0.3789 0.5749; 0.4682 0.6293 0.5747; 0.0879 0.4335 0.5138; 0.9318 0.1816 0.5134; 0.0858 0.9321 0.5123; 0.9384 0.6816 0.5113; 0.4676 0.1125 0.4926; 0.5507 0.3635 0.4923; 0.5541 0.8640 0.4918; 0.4713 0.6153 0.4912; 0.0869 0.3092 0.4333; 0.9300 0.0578 0.4306; 0.1000 0.8059 0.4302; 0.9252 0.5574 0.4301; 0.5429 0.3789 0.4102; 0.4628 0.1258 0.4099; 0.4688 0.6284 0.4069; 0.5618 0.8773 0.4064; 0.9009 0.1965 0.3546; 0.0932 0.9337 0.3519; 0.0819 0.4393 0.3506; 0.9377 0.6853 0.3504; 0.4357 0.1230 0.3279; 0.5346 0.3650 0.3277; 0.5522 0.8719 0.3201; 0.4725 0.6177 0.3196; 0.8731 0.0541 0.2840; 0.0584 0.3044 0.2723; 0.1208 0.8189 0.2675; 0.9274 0.5687 0.2650; 0.5386 0.3940 0.2440; 0.4286 0.1211 0.2419", "Zr": "0.3070 0.2713 0.6996; 0.7525 0.0085 0.6984; 0.7087 0.5131 0.6979; 0.2783 0.9793 0.6182; 0.7467 0.7314 0.6179; 0.7463 0.2289 0.6166; 0.2657 0.4815 0.6151; 0.7422 0.0113 0.5337; 0.2796 0.2610 0.5334; 0.2787 0.7627 0.5332; 0.7378 0.5123 0.5330; 0.2704 0.4820 0.4517; 0.7393 0.2271 0.4509; 0.7507 0.7310 0.4498; 0.2758 0.9785 0.4498; 0.2625 0.2624 0.3707; 0.7226 0.5083 0.3679; 0.3017 0.7664 0.3659; 0.7393 0.0200 0.3649; 0.8079 0.7326 0.2916; 0.2349 0.9928 0.2875; 0.2365 0.4664 0.2868; 0.7045 0.2311 0.2849", "Al": "0.2598 0.7547 0.6857"}}, "notes_on_the_results": {"doubts": ["With the dopants in the middle, the bonds of a face's layer change by 0.61 Å, though the film passes our mark, so the values that count from it include that rearrangement."]}, "run_times": ["a crystal's r²SCAN+rVV10 relaxation in VASP, with steps from PET-MAD, 2 runs (12 atoms): 274 to 1,361 s each on 16 vCPUs (AMD EPYC).", "a search of the faces with the learned potential PET-MAD, 4 runs (36 to 78 atoms): 276 to 700 s each on 16 vCPUs (AMD EPYC, Intel Xeon).", "a film's r²SCAN+rVV10 relaxation in VASP, with steps from PET-MAD, 16 runs (78 atoms): 772 to 2,577 s each on 16 vCPUs (AMD EPYC, Intel Xeon).", "a search of the dopants' sites with the learned potential PET-MAD, 16 runs (78 atoms): 204 to 842 s each on 32 vCPUs (AMD EPYC, Intel Xeon).", "a search of the dopants' sites with the learned potential PET-MAD, 3 runs (78 atoms): 37 to 119 s each on 8 vCPUs (AMD EPYC).", "a film's single points in VASP, in r²SCAN+rVV10, r²SCAN, PBEsol and the LDA, with Bader's charges by critic2, 4 runs (78 atoms): 1,656 to 3,666 s each on 16 vCPUs (AMD EPYC).", "a film's one-shot HSE06 single point in VASP, after one in r²SCAN+rVV10, 4 runs (78 atoms): 691 to 986 s each on 32 vCPUs (AMD EPYC, Intel Xeon).", "a crystal's single points in VASP, in r²SCAN+rVV10, r²SCAN, PBEsol and the LDA, with Bader's charges by critic2, 2 runs (10 to 24 atoms): 283 to 511 s each on 8 vCPUs (AMD EPYC).", "a crystal's one-shot HSE06 single point in VASP, after one in r²SCAN+rVV10 (24 atoms): 177 s on 16 vCPUs (AMD EPYC).", "a crystal's r²SCAN+rVV10 relaxation in VASP, with steps from PET-MAD (10 atoms): 385 s on 8 vCPUs (AMD EPYC).", "a crystal's one-shot HSE06 single point in VASP, after one in r²SCAN+rVV10, 2 runs (10 to 12 atoms): 153 to 197 s each on 8 vCPUs (AMD EPYC).", "a crystal's single points in VASP, in r²SCAN+rVV10, r²SCAN, PBEsol and the LDA, with Bader's charges by critic2 (12 atoms): 179 s on 16 vCPUs (AMD EPYC).", "a molecule's r²SCAN+rVV10 relaxation in VASP, and its single points in the other functionals, 2 runs (2 to 3 atoms): 457 to 496 s each on 16 vCPUs (AMD EPYC)."]}